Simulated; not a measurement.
{"formula": "CuCdAlS3", "space_group": "Cm", "property": "orbital make-up of the electronic states", "method": {"name": "r²SCAN, with Löwdin's projections of the states", "program": "our DFT code", "known_error": "In our tests on 61 crystals, our DFT code and VASP agreed within 0.05 eV on a centre and 1 point on a share nine times in ten, but another choice of orbitals often changes a share by 10 to 60% of itself, and typically moves a centre by 0.1 eV, or by 0.3 for an early metal's d and 0.7 for a metal's p."}, "notes": ["Our DFT code projects the states on free atoms' orbitals, made orthogonal by Löwdin's method, and our own script averages over energy, so counts and shares are approximate.", "A shell's centre is the mean energy of the middle 80% of its filled states, over all its element's atoms, and its marks are the means around their 10% and 90% points. Its count includes its share of the bonds, so a formally empty shell has one too.", "In our tests against measurement (in arXiv:1505.05245 and arXiv:2007.11150), r²SCAN put the d states of Zn and Cd 1.6 to 3.2 eV too high.", "Energies are from the valence-band top, and states are counted down to −12 eV, or −17 for Cd 4d, Al 3p and S 3p. A shell may have gaps between its marks, so its centre is a mean and needn't be a level. Weight in a distant band can pull a mark far out, and the centre too.", "The shares of the highest filled and the lowest empty state are means over any states that are degenerate with them. Those within 0.3 eV can differ, since a flatter band nearby can outweigh that state.", "The remaining notes are on the crystal's structure and ground state.", "r²SCAN puts Cu's and Ag's filled d levels too high, so such a compound's gap is typically 0.6 to 1.1 eV too narrow, and can close."], "caution": "Some of these results are doubtful; see the notes after them.", "values": {"filled_shells": {"Cu 3d": {"electrons_per_atom": 9.8, "centre_eV": -1.61, "lower_mark_eV": -3.7, "upper_mark_eV": -0.7}, "Cd 4d": {"electrons_per_atom": 10.0, "centre_eV": -9.09, "lower_mark_eV": -9.3, "upper_mark_eV": -8.6}, "Al 3p": {"electrons_per_atom": 1.6, "centre_eV": null, "lower_mark_eV": null, "upper_mark_eV": -3.0}, "S 3p": {"electrons_per_atom": 5.0, "centre_eV": -4.11, "lower_mark_eV": -6.3, "upper_mark_eV": -1.7}}, "shares_within_0.3_eV_of_the_valence_band_top_percent": {"Cu 3d": 56, "S 3p": 39, "Al 3p": 1, "the rest": 3}, "shares_within_0.3_eV_of_the_conduction_band_bottom_percent": {"S 3p": 11, "Al 3p": 3, "Cu 3d": 1, "the rest": 86}, "shares_of_the_highest_filled_state_percent": {"Cu 3d": 52, "S 3p": 45, "the rest": 2}, "shares_of_the_lowest_empty_state_percent": {"S 3p": 5, "Al 3p": 2, "the rest": 92}}, "structure": {"cell": {"a": 12.813, "b": 3.835, "c": 5.529, "beta": 115.35}, "sites": [["Cu", "2a", 0, 0, 0], ["Cd", "2a", 0.3313, 0, 0.3164], ["Al", "2a", 0.6576, 0, 0.6324], ["S", "2a", 0.15, 0, 0.8636], ["S", "2a", 0.5086, 0, 0.2318], ["S", "2a", 0.8285, 0, 0.6115]], "relaxed_in": "r²SCAN", "starting_structure": "a calculated one, made by putting other elements into a structure from the Materials Project or the Crystallography Open Database and relaxing it with the learned potential PET-OMat"}, "ground_state": {"method": "r²SCAN", "program": "our DFT code", "energy_above_hull_meV_per_atom": 28, "magnetic_order": "none"}, "notes_on_the_results": {"notes": ["Part of Al 3p lies far down, among the s bands, which pull its lower mark down to −14.2 eV, and can pull its centre too, which comes out at −7.89 eV, so neither is given as a value.", "The rest of the states lies in shells that aren't named, such as most elements' outer s, or in no orbital, as between the atoms. At the conduction-band bottom it is so large that the named shells are a poor description. Most metals' empty p shells aren't projected on, so their neighbours' counts and shares take in part of that weight."]}, "run_times": {"this_property": ["Our DFT code, r²SCAN single point with density of states (6 atoms, 245 k-points, 2,475-point k-mesh for the density of states): 33 s on 16 vCPUs (AMD EPYC)."]}}